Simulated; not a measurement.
{"material": "amorphous Si₀.₇Nb₀.₃O₁.₈₄N₀.₂ on 4H-SiC", "family": "amorphous insulators on GaN and silicon carbide", "design": {"channel": "4H-SiC", "host": "Si", "guest": "Nb", "share": 0.3, "nitrogen": 0.1}, "what": "one periodic stack of amorphous Si₀.₇Nb₀.₃O₁.₈₄N₀.₂ and 4H-SiC(0001), with two interfaces", "formula": "Nb10C120H24N8O73Si144", "method": "Quenched from the melt with the learned potential PET-MAD, and partly relaxed in r²SCAN with the channel's inner planes held. The barriers use this stack's line-up, HSE06 edges for the channel, and dielectric-dependent PBE0 edges for the vibrating glass. The channel is two mirrored halves, whose backs are capped with hydrogen and face each other across a gap.", "check_against_measurements": {"summary": "Barriers for holes were compared with 18 photoemission values from three groups, mostly of simple oxides on GaN. A change of insulator within one group's values was 0.63 eV off, against 1.03 eV for predicting no change, but among the metal oxides alone it was hardly better than predicting no change. Barriers for electrons failed the same check (1.6 eV off, no better than no change), and oxynitrides, the interface's own dipole and the other properties are unchecked.", "properties": {"barrier for holes": {"bar": "missed, with an error in a change of 0.63 eV, where 0.5 was allowed and predicting no change gives 1.03", "least_change_taken_as_resolved": "0.65 eV"}}, "failed": {"barrier for electrons": "an error in a change of 1.63 eV, against a bar of 0.50 and 1.60 for predicting no change"}}, "known_limit": "Against 12 measured cases on GaN and SiC, ten of this method's conduction edges were within about 0.8 eV, as often high as low. MgO's was about 3 eV too low, and that of an oxide of Al and Ti 1.5 eV too high. So a change in the barrier for electrons between insulators was no better than predicting none.", "caveats": ["By our own rule, a cell is partly crystallised if its cations' strongest Bragg peak is over half a perfect crystal's. Glassy ones have 0.15 to 0.4 of it, and some lie between.", "The hybrid's gaps of these glasses can miss those of real films by about 2 eV either way. Silica's is 9.9 eV against a measured 8.9 (Afanas'ev and Stesmans, 2000), and MgO's barriers on GaN are 2.3 eV for holes and 0.1 for electrons, against a measured 1.2 and 2.8 (Supardan and colleagues, 2019)."], "against_photoemission": "This very pair wasn't compared. In the check's SiO₂ on 4H-SiC, the insulator's conduction edge over the channel's valence edge is 0.13 eV above one group's measured value, and the barrier for holes is 0.88 eV above one group's measured value. Nitrogen moves the valence edge, and this design may miss by another amount.", "quench_ps": 13.8, "partly_crystallised": false, "strongest_bragg_peak_of_the_cations": 0.261, "barriers_ev": {"electrons": 0.47, "holes": 2.31}, "r2scan_gap_at_one_k_point_ev": 0.431, "largest_force_left_ev_angstrom": 0.13, "structure_from_learned_potential": {"lattice_angstrom": [[9.228, 5.328, 0.0], [-9.228, 5.328, 0.0], [0.0, 0.0, 46.436]], "sites_fractional": [["Si", 0.9964, 0.4975, 0.5912], ["Si", 0.1707, 0.8394, 0.5898], ["Si", 0.9989, 0.9993, 0.5896], ["Si", 0.1676, 0.3335, 0.5897], ["Si", 0.3317, 0.6646, 0.5898], ["Si", 0.3309, 0.1687, 0.5874], ["Si", 0.4976, 0.4988, 0.5897], ["Si", 0.6556, 0.8347, 0.593], ["Si", 0.4959, 0.0073, 0.5884], ["Si", 0.6646, 0.3345, 0.5878], ["Si", 0.8383, 0.6717, 0.5897], ["Si", 0.8318, 0.1686, 0.5902], ["C", 0.1642, 0.6661, 0.5781], ["C", 0.3309, 0.0029, 0.5747], ["C", 0.1626, 0.1663, 0.5756], ["C", 0.3327, 0.5001, 0.5758], ["C", 0.4954, 0.8361, 0.5768], ["C", 0.4997, 0.3351, 0.5753], ["C", 0.6657, 0.67, 0.5792], ["C", 0.8283, 0.9983, 0.5788], ["C", 0.6668, 0.1685, 0.5758], ["C", 0.8329, 0.5019, 0.5766], ["C", 0.0024, 0.8358, 0.5755], ["C", 0.0003, 0.3336, 0.5772], ["Si", 0.1659, 0.6663, 0.5365], ["Si", 0.3325, 0.0001, 0.5349], ["Si", 0.1655, 0.1663, 0.5354], ["Si", 0.3331, 0.4999, 0.5356], ["Si", 0.4994, 0.8337, 0.5361], ["Si", 0.5001, 0.3338, 0.5352], ["Si", 0.6664, 0.6677, 0.5367], ["Si", 0.8319, 0.9992, 0.5367], ["Si", 0.6668, 0.1668, 0.5354], ["Si", 0.8337, 0.5007, 0.5358], ["Si", 0.0009, 0.8339, 0.5355], ["Si", 0.0003, 0.3335, 0.5361], ["C", 0.1667, 0.5, 0.5225], ["C", 0.3333, 0.8333, 0.5225], ["C", 0.1667, 1.0, 0.5225], ["C", 0.3333, 0.3333, 0.5225], ["C", 0.5, 0.6667, 0.5225], ["C", 0.5, 0.1667, 0.5225], ["C", 0.6667, 0.5, 0.5225], ["C", 0.8333, 0.8333, 0.5225], ["C", 0.6667, 1.0, 0.5225], ["C", 0.8333, 0.3333, 0.5225], ["C", 0.0, 0.6667, 0.5225], ["C", 0.0, 0.1667, 0.5225], ["Si", 0.1667, 0.5, 0.4817], ["Si", 0.3333, 0.8333, 0.4817], ["Si", 0.1667, 1.0, 0.4817], ["Si", 0.3333, 0.3333, 0.4817], ["Si", 0.5, 0.6667, 0.4817], ["Si", 0.5, 0.1667, 0.4817], ["Si", 0.6667, 0.5, 0.4817], ["Si", 0.8333, 0.8333, 0.4817], ["Si", 0.6667, 1.0, 0.4817], ["Si", 0.8333, 0.3333, 0.4817], ["Si", 0.0, 0.6667, 0.4817], ["Si", 0.0, 0.1667, 0.4817], ["C", 0.1667, 0.6667, 0.4681], ["C", 0.3333, 0.0, 0.4681], ["C", 0.1667, 0.1667, 0.4681], ["C", 0.3333, 0.5, 0.4681], ["C", 0.5, 0.8333, 0.4681], ["C", 0.5, 0.3333, 0.4681], ["C", 0.6667, 0.6667, 0.4681], ["C", 0.8333, 0.0, 0.4681], ["C", 0.6667, 0.1667, 0.4681], ["C", 0.8333, 0.5, 0.4681], ["C", 0.0, 0.8333, 0.4681], ["C", 0.0, 0.3333, 0.4681], ["Si", 0.1667, 0.6667, 0.4275], ["Si", 0.3333, 0.0, 0.4275], ["Si", 0.1667, 0.1667, 0.4275], ["Si", 0.3333, 0.5, 0.4275], ["Si", 0.5, 0.8333, 0.4275], ["Si", 0.5, 0.3333, 0.4275], ["Si", 0.6667, 0.6667, 0.4275], ["Si", 0.8333, 0.0, 0.4275], ["Si", 0.6667, 0.1667, 0.4275], ["Si", 0.8333, 0.5, 0.4275], ["Si", 0.0, 0.8333, 0.4275], ["Si", 0.0, 0.3333, 0.4275], ["C", 1.0, 0.5, 0.414], ["C", 0.1667, 0.8333, 0.414], ["C", 0.0, 0.0, 0.414], ["C", 0.1667, 0.3333, 0.414], ["C", 0.3333, 0.6667, 0.414], ["C", 0.3333, 0.1667, 0.414], ["C", 0.5, 0.5, 0.414], ["C", 0.6667, 0.8333, 0.414], ["C", 0.5, 1.0, 0.414], ["C", 0.6667, 0.3333, 0.414], ["C", 0.8333, 0.6667, 0.414], ["C", 0.8333, 0.1667, 0.414], ["Si", 1.0, 0.5, 0.3733], ["Si", 0.1667, 0.8333, 0.3733], ["Si", 0.0, 0.0, 0.3733], ["Si", 0.1667, 0.3333, 0.3733], ["Si", 0.3333, 0.6667, 0.3733], ["Si", 0.3333, 0.1667, 0.3733], ["Si", 0.5, 0.5, 0.3733], ["Si", 0.6667, 0.8333, 0.3733], ["Si", 0.5, 1.0, 0.3733], ["Si", 0.6667, 0.3333, 0.3733], ["Si", 0.8333, 0.6667, 0.3733], ["Si", 0.8333, 0.1667, 0.3733], ["C", 0.1667, 0.6667, 0.3597], ["C", 0.3333, 0.0, 0.3597], ["C", 0.1667, 0.1667, 0.3597], ["C", 0.3333, 0.5, 0.3597], ["C", 0.5, 0.8333, 0.3597], ["C", 0.5, 0.3333, 0.3597], ["C", 0.6667, 0.6667, 0.3597], ["C", 0.8333, 0.0, 0.3597], ["C", 0.6667, 0.1667, 0.3597], ["C", 0.8333, 0.5, 0.3597], ["C", 0.0, 0.8333, 0.3597], ["C", 0.0, 0.3333, 0.3597], ["H", 0.1667, 0.6667, 0.3366], ["H", 0.3333, 0.0, 0.3366], ["H", 0.1667, 0.1667, 0.3366], ["H", 0.3333, 0.5, 0.3366], ["H", 0.5, 0.8333, 0.3366], ["H", 0.5, 0.3333, 0.3366], ["H", 0.6667, 0.6667, 0.3366], ["H", 0.8333, 0.0, 0.3366], ["H", 0.6667, 0.1667, 0.3366], ["H", 0.8333, 0.5, 0.3366], ["H", 0.0, 0.8333, 0.3366], ["H", 0.0, 0.3333, 0.3366], ["Si", 0.002, 0.5041, 0.9998], ["Si", 0.1668, 0.8324, 0.999], ["Si", 0.9984, 0.0, 0.002], ["Si", 0.1642, 0.3336, 0.0027], ["Si", 0.3313, 0.6686, 0.0011], ["Si", 0.3286, 0.1693, 0.9995], ["Si", 0.4986, 0.5065, 0.0015], ["Si", 0.6731, 0.8393, 0.9986], ["Si", 0.505, 0.0076, 0.9969], ["Si", 0.6658, 0.3369, 0.9984], ["Si", 0.8325, 0.6638, 0.9954], ["Si", 0.835, 0.1684, 0.0014], ["C", 0.1664, 0.6692, 0.0149], ["C", 0.3349, 0.0031, 0.0113], ["C", 0.1652, 0.1666, 0.0151], ["C", 0.3312, 0.5024, 0.0148], ["C", 0.5031, 0.8381, 0.0113], ["C", 0.498, 0.3357, 0.0127], ["C", 0.6695, 0.6712, 0.0125], ["C", 0.8333, 0.0018, 0.0149], ["C", 0.667, 0.1704, 0.0128], ["C", 0.833, 0.5004, 0.0126], ["C", 0.9991, 0.8316, 0.0121], ["C", 0.9992, 0.3367, 0.014], ["Si", 0.1661, 0.667, 0.0546], ["Si", 0.3338, 0.0004, 0.0533], ["Si", 0.1666, 0.1664, 0.055], ["Si", 0.333, 0.5007, 0.0549], ["Si", 0.5011, 0.8348, 0.0533], ["Si", 0.4999, 0.3336, 0.0539], ["Si", 0.6681, 0.668, 0.0535], ["Si", 0.8329, 0.9998, 0.0548], ["Si", 0.6664, 0.1674, 0.0537], ["Si", 0.8332, 0.5003, 0.0534], ["Si", 0.9994, 0.8318, 0.0534], ["Si", 0.9995, 0.3342, 0.0546], ["C", 0.1667, 0.5, 0.0677], ["C", 0.3333, 0.8333, 0.0677], ["C", 0.1667, 1.0, 0.0677], ["C", 0.3333, 0.3333, 0.0677], ["C", 0.5, 0.6667, 0.0677], ["C", 0.5, 0.1667, 0.0677], ["C", 0.6667, 0.5, 0.0677], ["C", 0.8333, 0.8333, 0.0677], ["C", 0.6667, 1.0, 0.0677], ["C", 0.8333, 0.3333, 0.0677], ["C", 0.0, 0.6667, 0.0677], ["C", 0.0, 0.1667, 0.0677], ["Si", 0.1667, 0.5, 0.1084], ["Si", 0.3333, 0.8333, 0.1084], ["Si", 0.1667, 1.0, 0.1084], ["Si", 0.3333, 0.3333, 0.1084], ["Si", 0.5, 0.6667, 0.1084], ["Si", 0.5, 0.1667, 0.1084], ["Si", 0.6667, 0.5, 0.1084], ["Si", 0.8333, 0.8333, 0.1084], ["Si", 0.6667, 1.0, 0.1084], ["Si", 0.8333, 0.3333, 0.1084], ["Si", 0.0, 0.6667, 0.1084], ["Si", 0.0, 0.1667, 0.1084], ["C", 0.1667, 0.6667, 0.122], ["C", 0.3333, 0.0, 0.122], ["C", 0.1667, 0.1667, 0.122], ["C", 0.3333, 0.5, 0.122], ["C", 0.5, 0.8333, 0.122], ["C", 0.5, 0.3333, 0.122], ["C", 0.6667, 0.6667, 0.122], ["C", 0.8333, 0.0, 0.122], ["C", 0.6667, 0.1667, 0.122], ["C", 0.8333, 0.5, 0.122], ["C", 0.0, 0.8333, 0.122], ["C", 0.0, 0.3333, 0.122], ["Si", 0.1667, 0.6667, 0.1627], ["Si", 0.3333, 0.0, 0.1627], ["Si", 0.1667, 0.1667, 0.1627], ["Si", 0.3333, 0.5, 0.1627], ["Si", 0.5, 0.8333, 0.1627], ["Si", 0.5, 0.3333, 0.1627], ["Si", 0.6667, 0.6667, 0.1627], ["Si", 0.8333, 0.0, 0.1627], ["Si", 0.6667, 0.1667, 0.1627], ["Si", 0.8333, 0.5, 0.1627], ["Si", 0.0, 0.8333, 0.1627], ["Si", 0.0, 0.3333, 0.1627], ["C", 1.0, 0.5, 0.1761], ["C", 0.1667, 0.8333, 0.1761], ["C", 0.0, 0.0, 0.1761], ["C", 0.1667, 0.3333, 0.1761], ["C", 0.3333, 0.6667, 0.1761], ["C", 0.3333, 0.1667, 0.1761], ["C", 0.5, 0.5, 0.1761], ["C", 0.6667, 0.8333, 0.1761], ["C", 0.5, 1.0, 0.1761], ["C", 0.6667, 0.3333, 0.1761], ["C", 0.8333, 0.6667, 0.1761], ["C", 0.8333, 0.1667, 0.1761], ["Si", 1.0, 0.5, 0.2169], ["Si", 0.1667, 0.8333, 0.2169], ["Si", 0.0, 0.0, 0.2169], ["Si", 0.1667, 0.3333, 0.2169], ["Si", 0.3333, 0.6667, 0.2169], ["Si", 0.3333, 0.1667, 0.2169], ["Si", 0.5, 0.5, 0.2169], ["Si", 0.6667, 0.8333, 0.2169], ["Si", 0.5, 1.0, 0.2169], ["Si", 0.6667, 0.3333, 0.2169], ["Si", 0.8333, 0.6667, 0.2169], ["Si", 0.8333, 0.1667, 0.2169], ["C", 0.1667, 0.6667, 0.2305], ["C", 0.3333, 0.0, 0.2305], ["C", 0.1667, 0.1667, 0.2305], ["C", 0.3333, 0.5, 0.2305], ["C", 0.5, 0.8333, 0.2305], ["C", 0.5, 0.3333, 0.2305], ["C", 0.6667, 0.6667, 0.2305], ["C", 0.8333, 0.0, 0.2305], ["C", 0.6667, 0.1667, 0.2305], ["C", 0.8333, 0.5, 0.2305], ["C", 0.0, 0.8333, 0.2305], ["C", 0.0, 0.3333, 0.2305], ["H", 0.1667, 0.6667, 0.2535], ["H", 0.3333, 0.0, 0.2535], ["H", 0.1667, 0.1667, 0.2535], ["H", 0.3333, 0.5, 0.2535], ["H", 0.5, 0.8333, 0.2535], ["H", 0.5, 0.3333, 0.2535], ["H", 0.6667, 0.6667, 0.2535], ["H", 0.8333, 0.0, 0.2535], ["H", 0.6667, 0.1667, 0.2535], ["H", 0.8333, 0.5, 0.2535], ["H", 0.0, 0.8333, 0.2535], ["H", 0.0, 0.3333, 0.2535], ["O", 0.9946, 0.8366, 0.7298], ["O", 0.4363, 0.6412, 0.9195], ["Nb", 0.5902, 0.3926, 0.8809], ["O", 0.4829, 0.5197, 0.9672], ["O", 0.4355, 0.7963, 0.8121], ["Si", 0.5743, 0.1226, 0.8639], ["O", 0.8396, 0.1614, 0.9661], ["Si", 0.5351, 0.2718, 0.7453], ["O", 0.2388, 0.862, 0.8072], ["O", 0.496, 0.5829, 0.8208], ["O", 0.7694, 0.5843, 0.7307], ["O", 0.4829, 0.6906, 0.6768], ["O", 0.8338, 0.4914, 0.6722], ["O", 0.6688, 0.3315, 0.6238], ["Nb", 0.8035, 0.3252, 0.6478], ["O", 0.5255, 0.0338, 0.9614], ["O", 0.6177, 0.8318, 0.6282], ["O", 0.9281, 0.0411, 0.7322], ["O", 0.3411, 0.6562, 0.6249], ["O", 0.4659, 0.5267, 0.7213], ["Si", 0.125, 0.1103, 0.8241], ["O", 0.3189, 0.3614, 0.925], ["Si", 0.1726, 0.6665, 0.9515], ["O", 0.9727, 0.4716, 0.6262], ["N", 0.0826, 0.1406, 0.9208], ["O", 0.398, 0.326, 0.8769], ["Nb", 0.6382, 0.187, 0.933], ["N", 0.5332, 0.1574, 0.8994], ["Si", 0.8162, 0.8762, 0.8032], ["Si", 0.1473, 0.3619, 0.789], ["O", 0.3989, 0.8562, 0.6616], ["Si", 0.4598, 0.5193, 0.9335], ["O", 0.7934, 0.158, 0.9165], ["O", 0.6984, 0.055, 0.7293], ["O", 0.8757, 0.6961, 0.6243], ["Nb", 0.0322, 0.4736, 0.7411], ["O", 0.7642, 0.9523, 0.7786], ["O", 0.0396, 0.6456, 0.7114], ["O", 0.9798, 0.2081, 0.8747], ["O", 0.6853, 0.2939, 0.7324], ["O", 0.6254, 0.291, 0.8518], ["Si", 0.6003, 0.6774, 0.848], ["Si", 0.812, 0.0934, 0.8842], ["O", 0.7077, 0.1964, 0.6798], ["O", 0.1434, 0.107, 0.8582], ["O", 0.1718, 0.8105, 0.9638], ["Si", 0.3336, 0.3282, 0.6374], ["O", 0.2428, 0.8757, 0.7479], ["Nb", 0.3165, 0.6457, 0.8884], ["Nb", 0.8687, 0.65, 0.6926], ["O", 0.3121, 0.6653, 0.9662], ["N", 0.1798, 0.8655, 0.6273], ["Si", 0.0142, 0.8446, 0.6379], ["O", 0.0016, 0.9813, 0.6249], ["Si", 0.062, 0.0137, 0.731], ["Si", 0.3418, 0.5115, 0.745], ["O", 0.4581, 0.6307, 0.7693], ["Si", 0.7286, 0.4985, 0.941], ["O", 0.6921, 0.6458, 0.6833], ["Si", 0.2068, 0.2298, 0.9472], ["Si", 0.0826, 0.7522, 0.7401], ["Nb", 0.167, 0.2479, 0.8867], ["O", 0.1551, 0.093, 0.7028], ["Si", 0.5778, 0.6731, 0.7013], ["N", 0.2204, 0.5485, 0.7315], ["O", 0.1083, 0.2464, 0.8139], ["O", 0.4782, 0.0314, 0.6226], ["O", 0.7548, 0.4223, 0.9114], ["O", 0.1592, 0.0625, 0.7596], ["O", 0.4735, 0.1366, 0.7678], ["O", 0.4764, 0.4741, 0.625], ["O", 0.5549, 0.411, 0.7633], ["O", 0.2709, 0.1292, 0.8095], ["Nb", 0.8576, 0.0222, 0.941], ["N", 0.8234, 0.6466, 0.9597], ["O", 0.7279, 0.824, 0.8327], ["O", 0.2668, 0.739, 0.8579], ["O", 0.3033, 0.1734, 0.9643], ["O", 0.5977, 0.5113, 0.9206], ["O", 0.4998, 0.7141, 0.8677], ["O", 0.923, 0.3246, 0.713], ["O", 0.3326, 0.1885, 0.6224], ["O", 0.9855, 0.9676, 0.8108], ["O", 0.2574, 0.3616, 0.7636], ["O", 0.4318, 0.0158, 0.8442], ["O", 0.9946, 0.0086, 0.9667], ["O", 0.7843, 0.7274, 0.7854], ["Si", 0.7602, 0.9561, 0.7431], ["Si", 0.3192, 0.1728, 0.6911], ["N", 0.6911, 0.0674, 0.8606], ["O", 0.0156, 0.6224, 0.7634], ["O", 0.7036, 0.8685, 0.9629], ["O", 0.9905, 0.8246, 0.672], ["O", 0.0284, 0.5224, 0.9644], ["Si", 0.4658, 0.7627, 0.6477], ["Nb", 0.2853, 0.013, 0.7805], ["Nb", 0.6594, 0.6163, 0.7563], ["O", 0.8229, 0.184, 0.6253], ["O", 0.3399, 0.3089, 0.6714], ["O", 0.8122, 0.9552, 0.9021], ["O", 0.1951, 0.6676, 0.9171], ["N", 0.6565, 0.3391, 0.9612], ["N", 0.6694, 0.7831, 0.7297], ["Si", 0.3451, 0.9573, 0.6462], ["O", 0.158, 0.32, 0.9678], ["O", 0.6606, 0.5784, 0.8621], ["O", 0.2216, 0.456, 0.8791], ["O", 0.3431, 0.0614, 0.6713], ["Si", 0.3446, 0.8531, 0.832], ["Si", 0.4035, 0.6378, 0.803], ["Si", 0.7504, 0.21, 0.714], ["O", 0.0061, 0.3449, 0.7723], ["O", 0.4288, 0.2341, 0.7179], ["O", 0.2319, 0.524, 0.8029], ["O", 0.1908, 0.331, 0.6249]]}, "structure_after_r2scan": {"lattice_angstrom": [[9.228, 5.328, 0.0], [-9.228, 5.328, 0.0], [0.0, 0.0, 46.436]], "sites_fractional": [["Si", 0.9969, 0.495, 0.5913], ["Si", 0.172, 0.8367, 0.59], ["Si", 0.9999, 0.997, 0.5901], ["Si", 0.1686, 0.3314, 0.5902], ["Si", 0.3334, 0.6627, 0.5902], ["Si", 0.3318, 0.1665, 0.5877], ["Si", 0.4982, 0.4966, 0.5902], ["Si", 0.6573, 0.8328, 0.5931], ["Si", 0.4967, 0.0043, 0.5886], ["Si", 0.665, 0.332, 0.5884], ["Si", 0.8392, 0.6694, 0.5901], ["Si", 0.8326, 0.166, 0.59], ["C", 0.1655, 0.664, 0.5784], ["C", 0.332, 0.0011, 0.5749], ["C", 0.1632, 0.1643, 0.5759], ["C", 0.3335, 0.4984, 0.5761], ["C", 0.4967, 0.8342, 0.5769], ["C", 0.5006, 0.3333, 0.5756], ["C", 0.6666, 0.6679, 0.5795], ["C", 0.8298, 0.9964, 0.5788], ["C", 0.6671, 0.1664, 0.576], ["C", 0.8331, 0.4999, 0.5768], ["C", 0.0031, 0.8338, 0.5757], ["C", 0.0015, 0.3317, 0.5773], ["Si", 0.1661, 0.6658, 0.5365], ["Si", 0.3325, 0.9999, 0.5351], ["Si", 0.1654, 0.1659, 0.5356], ["Si", 0.3331, 0.4995, 0.5358], ["Si", 0.4996, 0.8334, 0.5361], ["Si", 0.5003, 0.3335, 0.5354], ["Si", 0.6664, 0.6671, 0.5369], ["Si", 0.8322, 0.9988, 0.5367], ["Si", 0.6667, 0.1665, 0.5356], ["Si", 0.8336, 0.5002, 0.536], ["Si", 0.0011, 0.8336, 0.5356], ["Si", 0.0007, 0.3331, 0.5362], ["C", 0.1667, 0.5, 0.5225], ["C", 0.3333, 0.8333, 0.5225], ["C", 0.1667, 1.0, 0.5225], ["C", 0.3333, 0.3333, 0.5225], ["C", 0.5, 0.6667, 0.5225], ["C", 0.5, 0.1667, 0.5225], ["C", 0.6667, 0.5, 0.5225], ["C", 0.8333, 0.8333, 0.5225], ["C", 0.6667, 1.0, 0.5225], ["C", 0.8333, 0.3333, 0.5225], ["C", 0.0, 0.6667, 0.5225], ["C", 0.0, 0.1667, 0.5225], ["Si", 0.1667, 0.5, 0.4817], ["Si", 0.3333, 0.8333, 0.4817], ["Si", 0.1667, 1.0, 0.4817], ["Si", 0.3333, 0.3333, 0.4817], ["Si", 0.5, 0.6667, 0.4817], ["Si", 0.5, 0.1667, 0.4817], ["Si", 0.6667, 0.5, 0.4817], ["Si", 0.8333, 0.8333, 0.4817], ["Si", 0.6667, 1.0, 0.4817], ["Si", 0.8333, 0.3333, 0.4817], ["Si", 0.0, 0.6667, 0.4817], ["Si", 0.0, 0.1667, 0.4817], ["C", 0.1667, 0.6667, 0.4681], ["C", 0.3333, 0.0, 0.4681], ["C", 0.1667, 0.1667, 0.4681], ["C", 0.3333, 0.5, 0.4681], ["C", 0.5, 0.8333, 0.4681], ["C", 0.5, 0.3333, 0.4681], ["C", 0.6667, 0.6667, 0.4681], ["C", 0.8333, 0.0, 0.4681], ["C", 0.6667, 0.1667, 0.4681], ["C", 0.8333, 0.5, 0.4681], ["C", 0.0, 0.8333, 0.4681], ["C", 0.0, 0.3333, 0.4681], ["Si", 0.1667, 0.6667, 0.4275], ["Si", 0.3333, 0.0, 0.4275], ["Si", 0.1667, 0.1667, 0.4275], ["Si", 0.3333, 0.5, 0.4275], ["Si", 0.5, 0.8333, 0.4275], ["Si", 0.5, 0.3333, 0.4275], ["Si", 0.6667, 0.6667, 0.4275], ["Si", 0.8333, 0.0, 0.4275], ["Si", 0.6667, 0.1667, 0.4275], ["Si", 0.8333, 0.5, 0.4275], ["Si", 0.0, 0.8333, 0.4275], ["Si", 0.0, 0.3333, 0.4275], ["C", 1.0, 0.5, 0.414], ["C", 0.1667, 0.8333, 0.414], ["C", 0.0, 0.0, 0.414], ["C", 0.1667, 0.3333, 0.414], ["C", 0.3333, 0.6667, 0.414], ["C", 0.3333, 0.1667, 0.414], ["C", 0.5, 0.5, 0.414], ["C", 0.6667, 0.8333, 0.414], ["C", 0.5, 1.0, 0.414], ["C", 0.6667, 0.3333, 0.414], ["C", 0.8333, 0.6667, 0.414], ["C", 0.8333, 0.1667, 0.414], ["Si", 1.0, 0.5, 0.3733], ["Si", 0.1667, 0.8333, 0.3733], ["Si", 0.0, 0.0, 0.3733], ["Si", 0.1667, 0.3333, 0.3733], ["Si", 0.3333, 0.6667, 0.3733], ["Si", 0.3333, 0.1667, 0.3733], ["Si", 0.5, 0.5, 0.3733], ["Si", 0.6667, 0.8333, 0.3733], ["Si", 0.5, 1.0, 0.3733], ["Si", 0.6667, 0.3333, 0.3733], ["Si", 0.8333, 0.6667, 0.3733], ["Si", 0.8333, 0.1667, 0.3733], ["C", 0.1667, 0.6667, 0.3597], ["C", 0.3333, 0.0, 0.3597], ["C", 0.1667, 0.1667, 0.3597], ["C", 0.3333, 0.5, 0.3597], ["C", 0.5, 0.8333, 0.3597], ["C", 0.5, 0.3333, 0.3597], ["C", 0.6667, 0.6667, 0.3597], ["C", 0.8333, 0.0, 0.3597], ["C", 0.6667, 0.1667, 0.3597], ["C", 0.8333, 0.5, 0.3597], ["C", 0.0, 0.8333, 0.3597], ["C", 0.0, 0.3333, 0.3597], ["H", 0.1667, 0.6667, 0.3366], ["H", 0.3333, 0.0, 0.3366], ["H", 0.1667, 0.1667, 0.3366], ["H", 0.3333, 0.5, 0.3366], ["H", 0.5, 0.8333, 0.3366], ["H", 0.5, 0.3333, 0.3366], ["H", 0.6667, 0.6667, 0.3366], ["H", 0.8333, 0.0, 0.3366], ["H", 0.6667, 0.1667, 0.3366], ["H", 0.8333, 0.5, 0.3366], ["H", 0.0, 0.8333, 0.3366], ["H", 0.0, 0.3333, 0.3366], ["Si", 0.0031, 0.5025, 1.0], ["Si", 0.1673, 0.8307, 0.999], ["Si", 0.0017, 0.0023, 0.0025], ["Si", 0.1651, 0.3325, 0.0026], ["Si", 0.3327, 0.6671, 0.0013], ["Si", 0.3288, 0.166, 0.0003], ["Si", 0.497, 0.5017, 0.0017], ["Si", 0.6743, 0.8363, 0.999], ["Si", 0.5047, 0.005, 0.9976], ["Si", 0.6667, 0.334, 0.9992], ["Si", 0.8306, 0.6603, 0.9955], ["Si", 0.8339, 0.1664, 0.0009], ["C", 0.1672, 0.6679, 0.0149], ["C", 0.3349, 0.0003, 0.0117], ["C", 0.1671, 0.167, 0.0158], ["C", 0.3314, 0.5009, 0.0149], ["C", 0.5043, 0.8365, 0.0114], ["C", 0.4986, 0.3332, 0.013], ["C", 0.6683, 0.6676, 0.0125], ["C", 0.8346, 0.001, 0.0146], ["C", 0.6671, 0.1678, 0.0132], ["C", 0.8344, 0.4993, 0.0127], ["C", 0.9991, 0.8311, 0.0115], ["C", 0.9989, 0.3343, 0.0137], ["Si", 0.1662, 0.6668, 0.0546], ["Si", 0.3338, 0.9998, 0.0534], ["Si", 0.1669, 0.1666, 0.0552], ["Si", 0.3327, 0.5002, 0.0548], ["Si", 0.5013, 0.8344, 0.0533], ["Si", 0.4998, 0.3331, 0.0539], ["Si", 0.6677, 0.6673, 0.0535], ["Si", 0.8331, 0.9999, 0.0546], ["Si", 0.6666, 0.1669, 0.0539], ["Si", 0.8335, 0.5, 0.0534], ["Si", 0.9993, 0.8317, 0.0532], ["Si", 0.9992, 0.3336, 0.0543], ["C", 0.1667, 0.5, 0.0677], ["C", 0.3333, 0.8333, 0.0677], ["C", 0.1667, 1.0, 0.0677], ["C", 0.3333, 0.3333, 0.0677], ["C", 0.5, 0.6667, 0.0677], ["C", 0.5, 0.1667, 0.0677], ["C", 0.6667, 0.5, 0.0677], ["C", 0.8333, 0.8333, 0.0677], ["C", 0.6667, 1.0, 0.0677], ["C", 0.8333, 0.3333, 0.0677], ["C", 0.0, 0.6667, 0.0677], ["C", 0.0, 0.1667, 0.0677], ["Si", 0.1667, 0.5, 0.1084], ["Si", 0.3333, 0.8333, 0.1084], ["Si", 0.1667, 1.0, 0.1084], ["Si", 0.3333, 0.3333, 0.1084], ["Si", 0.5, 0.6667, 0.1084], ["Si", 0.5, 0.1667, 0.1084], ["Si", 0.6667, 0.5, 0.1084], ["Si", 0.8333, 0.8333, 0.1084], ["Si", 0.6667, 1.0, 0.1084], ["Si", 0.8333, 0.3333, 0.1084], ["Si", 0.0, 0.6667, 0.1084], ["Si", 0.0, 0.1667, 0.1084], ["C", 0.1667, 0.6667, 0.122], ["C", 0.3333, 0.0, 0.122], ["C", 0.1667, 0.1667, 0.122], ["C", 0.3333, 0.5, 0.122], ["C", 0.5, 0.8333, 0.122], ["C", 0.5, 0.3333, 0.122], ["C", 0.6667, 0.6667, 0.122], ["C", 0.8333, 0.0, 0.122], ["C", 0.6667, 0.1667, 0.122], ["C", 0.8333, 0.5, 0.122], ["C", 0.0, 0.8333, 0.122], ["C", 0.0, 0.3333, 0.122], ["Si", 0.1667, 0.6667, 0.1627], ["Si", 0.3333, 0.0, 0.1627], ["Si", 0.1667, 0.1667, 0.1627], ["Si", 0.3333, 0.5, 0.1627], ["Si", 0.5, 0.8333, 0.1627], ["Si", 0.5, 0.3333, 0.1627], ["Si", 0.6667, 0.6667, 0.1627], ["Si", 0.8333, 0.0, 0.1627], ["Si", 0.6667, 0.1667, 0.1627], ["Si", 0.8333, 0.5, 0.1627], ["Si", 0.0, 0.8333, 0.1627], ["Si", 0.0, 0.3333, 0.1627], ["C", 1.0, 0.5, 0.1761], ["C", 0.1667, 0.8333, 0.1761], ["C", 0.0, 0.0, 0.1761], ["C", 0.1667, 0.3333, 0.1761], ["C", 0.3333, 0.6667, 0.1761], ["C", 0.3333, 0.1667, 0.1761], ["C", 0.5, 0.5, 0.1761], ["C", 0.6667, 0.8333, 0.1761], ["C", 0.5, 1.0, 0.1761], ["C", 0.6667, 0.3333, 0.1761], ["C", 0.8333, 0.6667, 0.1761], ["C", 0.8333, 0.1667, 0.1761], ["Si", 1.0, 0.5, 0.2169], ["Si", 0.1667, 0.8333, 0.2169], ["Si", 0.0, 0.0, 0.2169], ["Si", 0.1667, 0.3333, 0.2169], ["Si", 0.3333, 0.6667, 0.2169], ["Si", 0.3333, 0.1667, 0.2169], ["Si", 0.5, 0.5, 0.2169], ["Si", 0.6667, 0.8333, 0.2169], ["Si", 0.5, 1.0, 0.2169], ["Si", 0.6667, 0.3333, 0.2169], ["Si", 0.8333, 0.6667, 0.2169], ["Si", 0.8333, 0.1667, 0.2169], ["C", 0.1667, 0.6667, 0.2305], ["C", 0.3333, 0.0, 0.2305], ["C", 0.1667, 0.1667, 0.2305], ["C", 0.3333, 0.5, 0.2305], ["C", 0.5, 0.8333, 0.2305], ["C", 0.5, 0.3333, 0.2305], ["C", 0.6667, 0.6667, 0.2305], ["C", 0.8333, 0.0, 0.2305], ["C", 0.6667, 0.1667, 0.2305], ["C", 0.8333, 0.5, 0.2305], ["C", 0.0, 0.8333, 0.2305], ["C", 0.0, 0.3333, 0.2305], ["H", 0.1667, 0.6667, 0.2535], ["H", 0.3333, 0.0, 0.2535], ["H", 0.1667, 0.1667, 0.2535], ["H", 0.3333, 0.5, 0.2535], ["H", 0.5, 0.8333, 0.2535], ["H", 0.5, 0.3333, 0.2535], ["H", 0.6667, 0.6667, 0.2535], ["H", 0.8333, 0.0, 0.2535], ["H", 0.6667, 0.1667, 0.2535], ["H", 0.8333, 0.5, 0.2535], ["H", 0.0, 0.8333, 0.2535], ["H", 0.0, 0.3333, 0.2535], ["O", 0.0057, 0.8256, 0.7297], ["O", 0.4255, 0.6118, 0.92], ["Nb", 0.5935, 0.377, 0.8816], ["O", 0.4763, 0.5035, 0.9674], ["O", 0.4483, 0.7837, 0.8129], ["Si", 0.5769, 0.11, 0.8643], ["O", 0.829, 0.1555, 0.9652], ["Si", 0.5481, 0.261, 0.745], ["O", 0.2504, 0.8454, 0.8064], ["O", 0.5061, 0.5677, 0.8218], ["O", 0.7846, 0.5758, 0.7307], ["O", 0.4932, 0.6864, 0.677], ["O", 0.8424, 0.4793, 0.6736], ["O", 0.6689, 0.3266, 0.6245], ["Nb", 0.8066, 0.3184, 0.6474], ["O", 0.5255, 0.0288, 0.9619], ["O", 0.6221, 0.83, 0.6284], ["O", 0.9388, 0.0294, 0.7338], ["O", 0.3457, 0.6547, 0.6253], ["O", 0.4783, 0.5196, 0.7217], ["Si", 0.1327, 0.0935, 0.8248], ["O", 0.3055, 0.3292, 0.9258], ["Si", 0.1757, 0.6639, 0.9515], ["O", 0.9734, 0.4674, 0.6262], ["N", 0.0689, 0.1237, 0.9206], ["O", 0.4011, 0.3154, 0.8776], ["Nb", 0.6471, 0.1805, 0.9345], ["N", 0.5438, 0.1486, 0.9002], ["Si", 0.8216, 0.8626, 0.804], ["Si", 0.1611, 0.3495, 0.7894], ["O", 0.4029, 0.8498, 0.6625], ["Si", 0.4458, 0.4871, 0.934], ["O", 0.7998, 0.1488, 0.9153], ["O", 0.7092, 0.0441, 0.7293], ["O", 0.8781, 0.6921, 0.6247], ["Nb", 0.0423, 0.4603, 0.7415], ["O", 0.7703, 0.9392, 0.7793], ["O", 0.0525, 0.6369, 0.7105], ["O", 0.9833, 0.1867, 0.8732], ["O", 0.6996, 0.2837, 0.7326], ["O", 0.6235, 0.2753, 0.8517], ["Si", 0.6065, 0.6629, 0.8495], ["Si", 0.8147, 0.08, 0.883], ["O", 0.7181, 0.1883, 0.6797], ["O", 0.1515, 0.09, 0.8588], ["O", 0.1733, 0.8072, 0.9638], ["Si", 0.3349, 0.3236, 0.6378], ["O", 0.2548, 0.8657, 0.7473], ["Nb", 0.3154, 0.628, 0.889], ["Nb", 0.8796, 0.6421, 0.6929], ["O", 0.3152, 0.6646, 0.9664], ["N", 0.1819, 0.8606, 0.6277], ["Si", 0.0166, 0.8404, 0.6382], ["O", 0.0028, 0.9768, 0.6254], ["Si", 0.0729, 0.0026, 0.732], ["Si", 0.3544, 0.5018, 0.7457], ["O", 0.4705, 0.6191, 0.7701], ["Si", 0.7287, 0.4895, 0.9413], ["O", 0.7018, 0.6369, 0.6836], ["Si", 0.1824, 0.1978, 0.9496], ["Si", 0.0956, 0.7415, 0.7392], ["Nb", 0.1703, 0.2326, 0.887], ["O", 0.1666, 0.0878, 0.7043], ["Si", 0.588, 0.6659, 0.7013], ["N", 0.2315, 0.5382, 0.733], ["O", 0.1206, 0.2316, 0.8138], ["O", 0.4793, 0.0234, 0.6229], ["O", 0.7598, 0.4155, 0.9119], ["O", 0.1678, 0.0475, 0.7608], ["O", 0.4864, 0.1278, 0.7678], ["O", 0.4767, 0.47, 0.6255], ["O", 0.5691, 0.4016, 0.7628], ["O", 0.2779, 0.1089, 0.8102], ["Nb", 0.8547, 0.0158, 0.9397], ["N", 0.8181, 0.6392, 0.9598], ["O", 0.7337, 0.8094, 0.8336], ["O", 0.2684, 0.7183, 0.8571], ["O", 0.2985, 0.1607, 0.9653], ["O", 0.5871, 0.4837, 0.9216], ["O", 0.5024, 0.6965, 0.8687], ["O", 0.9361, 0.3085, 0.7135], ["O", 0.3335, 0.1843, 0.6228], ["O", 0.991, 0.9525, 0.8115], ["O", 0.2728, 0.3513, 0.7642], ["O", 0.4315, 0.9973, 0.8455], ["O", 0.0132, 0.0319, 0.9671], ["O", 0.7911, 0.7138, 0.7859], ["Si", 0.7703, 0.9456, 0.7438], ["Si", 0.3279, 0.1672, 0.6913], ["N", 0.6935, 0.0554, 0.8597], ["O", 0.0273, 0.612, 0.7628], ["O", 0.7124, 0.8641, 0.9636], ["O", 0.997, 0.8198, 0.6724], ["O", 0.0311, 0.5207, 0.9645], ["Si", 0.4715, 0.7585, 0.6482], ["Nb", 0.2983, 0.9998, 0.7808], ["Nb", 0.6706, 0.6062, 0.7562], ["O", 0.8251, 0.1771, 0.6253], ["O", 0.344, 0.3025, 0.6718], ["O", 0.804, 0.9388, 0.9017], ["O", 0.1994, 0.6617, 0.917], ["N", 0.6627, 0.3324, 0.9619], ["N", 0.6792, 0.7726, 0.7302], ["Si", 0.3472, 0.9486, 0.6465], ["O", 0.159, 0.3162, 0.9678], ["O", 0.6684, 0.5667, 0.864], ["O", 0.2153, 0.437, 0.8803], ["O", 0.3478, 0.0543, 0.6714], ["Si", 0.3522, 0.8368, 0.8324], ["Si", 0.4158, 0.625, 0.804], ["Si", 0.763, 0.1991, 0.7137], ["O", 0.0206, 0.3358, 0.7728], ["O", 0.4429, 0.2265, 0.7173], ["O", 0.2446, 0.5104, 0.8038], ["O", 0.1921, 0.3273, 0.6256]]}, "definitions": "The barrier for holes is the channel's valence edge less the insulator's, and that for electrons is the insulator's conduction edge less the channel's. By our own rule, the glass's valence edge passes over one filled level for every 20 anions, which in oxides usually puts it 0.2 to 0.7 eV under the highest, and with nitrogen can put it further. Its conduction edge passes over up to as many empty levels that are spread over fewer than ten atoms.", "run_times": ["r²SCAN and HSE06 on the channel's crystal (8 atoms): 8 s on 16 vCPUs (Intel Xeon).", "melt, quench and vibrations of the glass with PET-MAD, 6 runs (110 atoms): 2,064 to 2,409 s each on 4 vCPUs (AMD EPYC).", "r²SCAN relaxation of the glass in the DFT code, 6 runs (110 atoms): 165 to 883 s each on 16 vCPUs (AMD EPYC, Intel Xeon).", "levels of the glass in the DFT code, once with HSE06 and twice with dielectric-dependent PBE0, 6 runs (110 atoms): 174 to 503 s each on 16 vCPUs (AMD EPYC, Intel Xeon).", "melt and quench of the insulator on the channel with PET-MAD, 10 runs (283 atoms): 642 to 3,056 s each on 16 vCPUs (AMD EPYC, Intel Xeon).", "r²SCAN relaxation of the stack in the DFT code, 10 runs (379 atoms): 185 to 253 s each on 16 vCPUs (AMD EPYC)."]}